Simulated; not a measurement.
{"subject": "A step of wet etching: the Si–Sn bond of Si(OH)₃–SnH₃, attacked in water by water, with 3 further water molecules", "context": "The cluster is a free molecule that stands for one site of SiGeSn, with no lattice to hold it. The etchant is met in rinses and every aqueous bath. Clusters and etchants are crossed systematically, so this needn't be a workable etch, and one step's rate isn't a film's etch rate.", "cluster_smiles": "O[Si:1](O)(O)[SnH3:2]", "etchant_smiles": "[OH2:3]", "numbered_atoms": "1 is the centre, 2 leaves it, and 3 or an atom like it attacks. Protons on N, O, S and halogens are free to move, so the names are of the starting forms.", "total_charge": 0, "method": {"search": "A learned potential (OrbMol-v2), with a correction for the solvent that we fitted to DFT, searched at random for the complexes, intermediates and saddles, with protons passing directly or by way of the other molecules. It kept only paths on which the named etchant breaks the named bond, though a water may bind the centre too, and which leave the cluster's other bonds whole. So an attack by another of the molecules, on another bond or on a capping group may be faster. Most of that search ran on a quicker network that we taught to copy the potential, which then refined the lowest. All structures are closed shells, so no path by way of radicals, or of the solid's own electrons and holes, was searched.", "structures_and_vibrations": "B3LYP-D4 in PySCF, in a C-PCM continuum of water with SMD's radii (but at least 2 Å for metals), then converged the lowest candidates, followed each saddle downhill to both its ends by relaxations in short steps, and gave the vibrations, by differences of its forces. Its basis is def2-SVP on H to F, and def2-TZVP on heavier atoms without the main groups' f functions, with diffuse functions on N, chalcogens and halogens. Every structure, vibration and energy here is from DFT or beyond. ", "energies": "Final energies are single points by PySCF, in the def2-TZVPD basis with density fitting, in SMD's continuum of water at 25 °C, with SMD18's radii for Br and I and at least 2 Å for each metal. Elements past Kr have def2's scalar-relativistic core potentials, and there is no other relativity, no spin–orbit coupling and no counterpoise correction. The second continuum is C-PCM, with 1.2 times the van der Waals radii (1.32 Å for H, and at least 2.4 Å for metals) and no surface tensions. The values in a vacuum are on the same structures. There most ions with two or more negative charges don't bind their last electrons, which only the basis holds in. CCSD(T) is a composite estimate of its basis limit in a vacuum, with ωB97M-V's solvation energy added: Hartree–Fock in quadruple zeta, MP2's correlation extrapolated from triple and quadruple zeta (both by PySCF), and Psi4's DLPNO-CCSD(T) less its local MP2 in triple zeta, with its normal cut-offs, but for a tight one on pairs and looser ones on triples. The bases are jun-cc-pV(n+d)Z for H, B to F and Al to Cl, cc-pwCVnZ for the d block, and aug-cc-pwCVnZ less its highest diffuse shell for the heavier p block, with core potentials from Cu on. The d block's outer cores and the heavier p block's d shells are correlated, and other cores are frozen. On 14 small reactions of ours, the local approximation was 0.014 eV (0.6% of their mean size) from canonical CCSD(T) on average, and at most 0.04 eV (3%), and bound every complex a little too weakly.", "charges_and_bond_orders": "Charges, Wiberg's bond orders (both in intrinsic atomic orbitals) and frontier levels are ωB97M-V's in SMD. Atoms are numbered by their lines in that point's own structure, and angles are in degrees.", "free_energies": "A free energy adds to each method's energy the zero-point and thermal terms of a rigid rotor and harmonic oscillator, with Grimme's free-rotor entropy for soft modes, at 1 mol/L. Each state is the lowest arrangement that was found for it, with no symmetry number or entropy of conformers, so values are for one bond. Changes of conformer and of hydrogen bonds, the moves of protons away from an intermediate's centre or within the reactants' and products' complexes, and a metal's uptake of water are all taken to be fast.", "barriers_and_rates": "The barrier is the largest rise in free energy along the path, from the separate reactants, their complex, or any intermediate that is reached before that rise's top. B3LYP-D4, with estimated thermal terms, judges which minima off the path are so reached. But where such a minimum seemed deep enough to raise the barrier, and its way in lay within about 30 kJ/mol of that top, ωB97M-V at 25 °C settles it for all methods. Every method's barrier is along the path that is lowest by ωB97M-V, which needn't be its own lowest. Rates are Eyring's, with no tunnelling or recrossing. The continuum is that of pure water at 25 °C at every temperature, which is a rough stand-in for a hot or concentrated bath, and its own entropy is counted in the energy. Bringing molecules together costs a gas's entropy here, so a barrier from the separate reactants probably grows too fast with temperature, by roughly 15 kJ/mol in 100 K, and these rates give no reliable activation energy."}, "known_errors": "These calculations missed their check against measurements, in every method. On 31 measured rates of molecules in water, ωB97M-V's barriers are 13 kJ/mol (17%) off on average, which is over a hundredfold in rate. It orders 49 of 53 clearly different pairs of molecules' rates rightly, but its differences are about as far off as the measured ones are large. Against 19 etch rates of Si, Ge and their compounds, each taken as one site's barrier, it's 27 kJ/mol (30%) off, and orders only 16 of 21 clear pairs rightly, so it doesn't predict selectivities. Its 22 activation energies are 30 kJ/mol (51%) too low on average. No molecule tested an oxidation, fluoride's attack on Si, or any bond of Si or Ge but Si–O, and nothing tested HfO₂, ZrO₂, a low-k film or any III–V compound but AlN. In our own tests, three new searches in place of the one, with an earlier and less thorough way of following them up, moved 102 barriers by 4 kJ/mol (6%) on average, 13 of them by over 10, and by at most 26. Converging and vibrating the structures again in a triple-zeta basis on every atom moved 21 smaller cases' barriers by 1.2 kJ/mol (1.4%) on average, and by at most 4. The forces leave out the grid's response. Adding it, on a finer grid, moved 34 structures' free energies by 0.3 kJ/mol on average (0.4% of a typical barrier), and by at most 3.", "separate_reactants": {"about": "The zero of every level is the cluster alone at 1 mol/L, and the etchant together with its waters at 13.8 mol/L, which is pure water's 55.3 shared among such clusters, each in the continuum.", "cluster": {"centre": "Si2", "centre's_charge": 1.52, "centre's_neighbours": [{"atoms": "Si2–Sn5", "group": "SnH₃, which leaves", "length_ang": 2.579, "bond_order": 0.88, "charge": 0.41}, {"atoms": "Si2–O1", "group": "OH", "length_ang": 1.648, "bond_order": 0.74, "charge": -0.92, "hydrogen_bonds_accepted": 0, "angle_from_the_leaving_atom": 112}, {"atoms": "Si2–O3", "group": "OH", "length_ang": 1.648, "bond_order": 0.74, "charge": -0.92, "hydrogen_bonds_accepted": 0, "angle_from_the_leaving_atom": 113}, {"atoms": "Si2–O4", "group": "OH", "length_ang": 1.647, "bond_order": 0.74, "charge": -0.92, "hydrogen_bonds_accepted": 0, "angle_from_the_leaving_atom": 112}], "highest_filled_eV": -9.431, "lowest_empty_eV": 0.665}, "etchant_with_its_waters": {"molecules": "4 H₂O", "highest_filled_eV": -11.552}}, "mechanism": "associative: the centre takes a new group, and the bond breaks afterwards", "lowest_path_found": [{"point": "the reactants' complex", "molecules": "SiSnH₆O₃ + 4 H₂O", "free_energy_at_25_C_kJ_per_mol": {"ωB97M-V": 10.4, "PBE0-D3(BJ)": 6.2, "r²SCAN-D4": 5.6, "LC-ωPBE-D3(BJ)": 10.5, "ωB97M-V in C-PCM": 11.0}, "energy_without_thermal_terms_by_ωB97M-V_kJ_per_mol": -39.9, "centre": "Si2", "centre's_charge": 1.52, "centre's_neighbours": [{"atoms": "Si2–Sn5", "group": "SnH₃, which leaves", "length_ang": 2.581, "bond_order": 0.86, "charge": 0.36}, {"atoms": "Si2–O1", "group": "OH", "length_ang": 1.656, "bond_order": 0.71, "charge": -0.92, "hydrogen_bonds_accepted": 1, "angle_from_the_leaving_atom": 109}, {"atoms": "Si2–O3", "group": "OH", "length_ang": 1.633, "bond_order": 0.79, "charge": -0.93, "hydrogen_bonds_accepted": 0, "angle_from_the_leaving_atom": 114}, {"atoms": "Si2–O4", "group": "OH", "length_ang": 1.644, "bond_order": 0.76, "charge": -0.93, "hydrogen_bonds_accepted": 0, "angle_from_the_leaving_atom": 110}]}, {"point": "saddle 1", "what": "Between the two ends of its descents, Si2–O6 forms.", "unstable_mode_per_cm": "94i", "that_mode_mostly_changes": ["Si2–O6"], "free_energy_at_25_C_kJ_per_mol": {"ωB97M-V": 54.1, "PBE0-D3(BJ)": 59.8, "r²SCAN-D4": 54.3, "LC-ωPBE-D3(BJ)": 60.1, "ωB97M-V in C-PCM": 52.2}, "energy_without_thermal_terms_by_ωB97M-V_kJ_per_mol": -0.7, "centre": "Si2", "centre's_charge": 1.47, "centre's_neighbours": [{"atoms": "Si2–Sn5", "group": "SnH₃, which leaves", "length_ang": 2.575, "bond_order": 0.88, "charge": 0.41}, {"atoms": "Si2–O1", "group": "OH", "length_ang": 1.668, "bond_order": 0.72, "charge": -0.91, "hydrogen_bonds_accepted": 0, "angle_from_the_leaving_atom": 118}, {"atoms": "Si2–O3", "group": "OH", "length_ang": 1.676, "bond_order": 0.69, "charge": -0.88, "hydrogen_bonds_accepted": 1, "angle_from_the_leaving_atom": 119}, {"atoms": "Si2–O4", "group": "OH", "length_ang": 1.703, "bond_order": 0.66, "charge": -0.94, "hydrogen_bonds_accepted": 0, "angle_from_the_leaving_atom": 102}, {"atoms": "Si2–O6", "group": "OH₂", "length_ang": 2.243, "bond_order": 0.23, "charge": -0.74, "hydrogen_bonds_accepted": 0, "angle_from_the_leaving_atom": 80}]}, {"point": "intermediate 1", "what": "an adduct", "molecules": "SiSnH₈O₄ + 3 H₂O", "free_energy_at_25_C_kJ_per_mol": {"ωB97M-V": 48.8, "PBE0-D3(BJ)": 48.6, "r²SCAN-D4": 41.8, "LC-ωPBE-D3(BJ)": 55.3, "ωB97M-V in C-PCM": 50.1}, "energy_without_thermal_terms_by_ωB97M-V_kJ_per_mol": -2.7, "centre": "Si2", "centre's_charge": 1.61, "centre's_neighbours": [{"atoms": "Si2–Sn5", "group": "SnH₃, which leaves", "length_ang": 2.764, "bond_order": 0.69, "charge": 0.17}, {"atoms": "Si2–O1", "group": "OH", "length_ang": 1.671, "bond_order": 0.72, "charge": -0.91, "hydrogen_bonds_accepted": 0, "angle_from_the_leaving_atom": 93}, {"atoms": "Si2–O3", "group": "OH", "length_ang": 1.687, "bond_order": 0.68, "charge": -0.88, "hydrogen_bonds_accepted": 1, "angle_from_the_leaving_atom": 93}, {"atoms": "Si2–O4", "group": "OH", "length_ang": 1.671, "bond_order": 0.72, "charge": -0.91, "hydrogen_bonds_accepted": 0, "angle_from_the_leaving_atom": 93}, {"atoms": "Si2–O7", "group": "OH₂", "length_ang": 1.851, "bond_order": 0.41, "charge": -0.71, "hydrogen_bonds_accepted": 0, "angle_from_the_leaving_atom": 178}]}, {"point": "saddle 2", "what": "Between the two ends of its descents, Si2–Sn5 breaks.", "unstable_mode_per_cm": "110i", "that_mode_mostly_changes": ["Si2–Sn5"], "free_energy_at_25_C_kJ_per_mol": {"ωB97M-V": 59.0, "PBE0-D3(BJ)": 59.9, "r²SCAN-D4": 52.1, "LC-ωPBE-D3(BJ)": 74.4, "ωB97M-V in C-PCM": 61.3}, "energy_without_thermal_terms_by_ωB97M-V_kJ_per_mol": 20.8, "centre": "Si2", "centre's_charge": 1.8, "centre's_neighbours": [{"atoms": "Si2–Sn5", "group": "SnH₃, which leaves", "length_ang": 3.131, "bond_order": 0.37, "charge": -0.04}, {"atoms": "Si2–O1", "group": "OH", "length_ang": 1.649, "bond_order": 0.74, "charge": -0.9, "hydrogen_bonds_accepted": 0, "angle_from_the_leaving_atom": 87}, {"atoms": "Si2–O3", "group": "OH", "length_ang": 1.626, "bond_order": 0.79, "charge": -0.92, "hydrogen_bonds_accepted": 0, "angle_from_the_leaving_atom": 90}, {"atoms": "Si2–O4", "group": "OH", "length_ang": 1.649, "bond_order": 0.73, "charge": -0.91, "hydrogen_bonds_accepted": 0, "angle_from_the_leaving_atom": 81}, {"atoms": "Si2–O9", "group": "OH₂", "length_ang": 1.777, "bond_order": 0.49, "charge": -0.72, "hydrogen_bonds_accepted": 0, "angle_from_the_leaving_atom": 176}]}, {"point": "intermediate 2", "what": "an intermediate with the bond broken and a new group on the centre", "molecules": "SiH₅O₄⁺ + SnH₃⁻ + 3 H₂O", "free_energy_at_25_C_kJ_per_mol": {"ωB97M-V": 32.6, "PBE0-D3(BJ)": 28.1, "r²SCAN-D4": 16.8, "LC-ωPBE-D3(BJ)": 47.7, "ωB97M-V in C-PCM": 35.5}, "energy_without_thermal_terms_by_ωB97M-V_kJ_per_mol": 0.5, "centre": "Si2", "centre's_charge": 1.96, "centre's_neighbours": [{"atoms": "Si2–Sn5", "group": "SnH₃, which leaves", "length_ang": 4.247, "bond_order": 0, "charge": -0.18}, {"atoms": "Si2–O1", "group": "OH", "length_ang": 1.62, "bond_order": 0.78, "charge": -0.92, "hydrogen_bonds_accepted": 0, "angle_from_the_leaving_atom": 54}, {"atoms": "Si2–O3", "group": "OH", "length_ang": 1.612, "bond_order": 0.81, "charge": -0.94, "hydrogen_bonds_accepted": 0, "angle_from_the_leaving_atom": 91}, {"atoms": "Si2–O4", "group": "OH", "length_ang": 1.632, "bond_order": 0.76, "charge": -0.91, "hydrogen_bonds_accepted": 0, "angle_from_the_leaving_atom": 80}, {"atoms": "Si2–O9", "group": "OH₂", "length_ang": 1.682, "bond_order": 0.6, "charge": -0.76, "hydrogen_bonds_accepted": 0, "angle_from_the_leaving_atom": 157}]}, {"point": "saddle 3", "what": "Between the two ends of its descents, Si2–O8 forms.", "unstable_mode_per_cm": "126i", "that_mode_mostly_changes": ["Si2–O8"], "free_energy_at_25_C_kJ_per_mol": {"ωB97M-V": 49.5, "PBE0-D3(BJ)": 54.8, "r²SCAN-D4": 42.0, "LC-ωPBE-D3(BJ)": 67.9, "ωB97M-V in C-PCM": 51.5}, "energy_without_thermal_terms_by_ωB97M-V_kJ_per_mol": 7.9, "centre": "Si2", "centre's_charge": 1.92, "centre's_neighbours": [{"atoms": "Si2–Sn5", "group": "SnH₃, which leaves", "length_ang": 4.731, "bond_order": 0, "charge": -0.2}, {"atoms": "Si2–O1", "group": "OH₂", "length_ang": 1.753, "bond_order": 0.51, "charge": -0.73, "hydrogen_bonds_accepted": 0, "angle_from_the_leaving_atom": 134}, {"atoms": "Si2–O3", "group": "OH", "length_ang": 1.638, "bond_order": 0.76, "charge": -0.91, "hydrogen_bonds_accepted": 0, "angle_from_the_leaving_atom": 97}, {"atoms": "Si2–O4", "group": "OH", "length_ang": 1.632, "bond_order": 0.77, "charge": -0.91, "hydrogen_bonds_accepted": 0, "angle_from_the_leaving_atom": 44}, {"atoms": "Si2–O8", "group": "OH₂", "length_ang": 2.212, "bond_order": 0.25, "charge": -0.71, "hydrogen_bonds_accepted": 0, "angle_from_the_leaving_atom": 46}, {"atoms": "Si2–O9", "group": "OH", "length_ang": 1.642, "bond_order": 0.75, "charge": -0.91, "hydrogen_bonds_accepted": 0, "angle_from_the_leaving_atom": 118}], "other_imaginary_modes_counted_as_real_per_cm": ["39i"]}, {"point": "intermediate 3", "what": "an intermediate with the bond broken and a new group on the centre", "molecules": "SiH₇O₅⁺ + SnH₃⁻ + 2 H₂O", "free_energy_at_25_C_kJ_per_mol": {"ωB97M-V": 45.8, "PBE0-D3(BJ)": 47.1, "r²SCAN-D4": 31.0, "LC-ωPBE-D3(BJ)": 67.9, "ωB97M-V in C-PCM": 52.7}, "energy_without_thermal_terms_by_ωB97M-V_kJ_per_mol": -7.9, "centre": "Si2", "centre's_charge": 1.9, "centre's_neighbours": [{"atoms": "Si2–Sn5", "group": "SnH₃, which leaves", "length_ang": 4.813, "bond_order": 0, "charge": -0.07}, {"atoms": "Si2–O1", "group": "OH₂", "length_ang": 1.832, "bond_order": 0.45, "charge": -0.7, "hydrogen_bonds_accepted": 0, "angle_from_the_leaving_atom": 45}, {"atoms": "Si2–O3", "group": "OH", "length_ang": 1.651, "bond_order": 0.73, "charge": -0.92, "hydrogen_bonds_accepted": 0, "angle_from_the_leaving_atom": 123}, {"atoms": "Si2–O4", "group": "OH", "length_ang": 1.645, "bond_order": 0.75, "charge": -0.92, "hydrogen_bonds_accepted": 0, "angle_from_the_leaving_atom": 55}, {"atoms": "Si2–O8", "group": "OH₂", "length_ang": 1.917, "bond_order": 0.39, "charge": -0.7, "hydrogen_bonds_accepted": 0, "angle_from_the_leaving_atom": 137}, {"atoms": "Si2–O9", "group": "OH", "length_ang": 1.653, "bond_order": 0.73, "charge": -0.92, "hydrogen_bonds_accepted": 0, "angle_from_the_leaving_atom": 93}], "imaginary_modes_counted_as_real_per_cm": ["15i"]}, {"point": "saddle 4", "what": "Between the two ends of its descents, Si2–O8 breaks and H19 moves from O1 to O6.", "unstable_mode_per_cm": "159i", "that_mode_mostly_changes": ["Si2–O8"], "free_energy_at_25_C_kJ_per_mol": {"ωB97M-V": 56.3, "PBE0-D3(BJ)": 57.1, "r²SCAN-D4": 40.2, "LC-ωPBE-D3(BJ)": 82.1, "ωB97M-V in C-PCM": 59.8}, "energy_without_thermal_terms_by_ωB97M-V_kJ_per_mol": 2.5, "centre": "Si2", "centre's_charge": 1.92, "centre's_neighbours": [{"atoms": "Si2–Sn5", "group": "SnH₃, which leaves", "length_ang": 4.713, "bond_order": 0, "charge": -0.04}, {"atoms": "Si2–O1", "group": "OH₂", "length_ang": 1.763, "bond_order": 0.51, "charge": -0.71, "hydrogen_bonds_accepted": 0, "angle_from_the_leaving_atom": 46}, {"atoms": "Si2–O3", "group": "OH", "length_ang": 1.624, "bond_order": 0.79, "charge": -0.92, "hydrogen_bonds_accepted": 0, "angle_from_the_leaving_atom": 127}, {"atoms": "Si2–O4", "group": "OH", "length_ang": 1.635, "bond_order": 0.76, "charge": -0.92, "hydrogen_bonds_accepted": 0, "angle_from_the_leaving_atom": 57}, {"atoms": "Si2–O8", "group": "OH₂", "length_ang": 2.31, "bond_order": 0.21, "charge": -0.73, "hydrogen_bonds_accepted": 0, "angle_from_the_leaving_atom": 135}, {"atoms": "Si2–O9", "group": "OH", "length_ang": 1.637, "bond_order": 0.75, "charge": -0.91, "hydrogen_bonds_accepted": 0, "angle_from_the_leaving_atom": 100}], "other_changing_bonds": [{"atoms": "O1–H19", "length_ang": 1.048, "bond_order": 0.6}, {"atoms": "O6–H19", "length_ang": 1.471, "bond_order": 0.22}]}, {"point": "intermediate 4", "what": "an intermediate with the bond broken and a new group on the centre", "molecules": "SiH₄O₄ + SnH₃⁻ + H₃O⁺ + 2 H₂O", "free_energy_at_25_C_kJ_per_mol": {"ωB97M-V": 14.9, "PBE0-D3(BJ)": 5.2, "r²SCAN-D4": -7.9, "LC-ωPBE-D3(BJ)": 35.5, "ωB97M-V in C-PCM": 24.8}, "energy_without_thermal_terms_by_ωB97M-V_kJ_per_mol": -38.9, "centre": "Si2", "centre's_charge": 1.95, "centre's_neighbours": [{"atoms": "Si2–Sn5", "group": "SnH₃, which leaves", "length_ang": 4.642, "bond_order": 0, "charge": -0.03}, {"atoms": "Si2–O1", "group": "OH", "length_ang": 1.635, "bond_order": 0.76, "charge": -0.92, "hydrogen_bonds_accepted": 0, "angle_from_the_leaving_atom": 55}, {"atoms": "Si2–O3", "group": "OH", "length_ang": 1.648, "bond_order": 0.71, "charge": -0.89, "hydrogen_bonds_accepted": 1, "angle_from_the_leaving_atom": 57}, {"atoms": "Si2–O4", "group": "OH", "length_ang": 1.634, "bond_order": 0.75, "charge": -0.92, "hydrogen_bonds_accepted": 0, "angle_from_the_leaving_atom": 143}, {"atoms": "Si2–O9", "group": "OH", "length_ang": 1.63, "bond_order": 0.76, "charge": -0.93, "hydrogen_bonds_accepted": 0, "angle_from_the_leaving_atom": 114}]}, {"point": "saddle 5", "what": "Between the two ends of its descents, H22 moves from O6 to Sn5.", "unstable_mode_per_cm": "1303i", "that_mode_mostly_changes": ["O6–H22", "Sn5–H22"], "free_energy_at_25_C_kJ_per_mol": {"ωB97M-V": 21.6, "PBE0-D3(BJ)": 17.4, "r²SCAN-D4": 3.3, "LC-ωPBE-D3(BJ)": 32.3, "ωB97M-V in C-PCM": 20.8}, "energy_without_thermal_terms_by_ωB97M-V_kJ_per_mol": -13.3, "centre": "Si2", "centre's_charge": 1.96, "centre's_neighbours": [{"atoms": "Si2–Sn5", "group": "SnH₄, which leaves", "length_ang": 4.587, "bond_order": 0, "charge": 0.15}, {"atoms": "Si2–O1", "group": "OH", "length_ang": 1.643, "bond_order": 0.71, "charge": -0.89, "hydrogen_bonds_accepted": 1, "angle_from_the_leaving_atom": 50}, {"atoms": "Si2–O3", "group": "OH", "length_ang": 1.634, "bond_order": 0.75, "charge": -0.92, "hydrogen_bonds_accepted": 0, "angle_from_the_leaving_atom": 135}, {"atoms": "Si2–O4", "group": "OH", "length_ang": 1.637, "bond_order": 0.75, "charge": -0.92, "hydrogen_bonds_accepted": 0, "angle_from_the_leaving_atom": 115}, {"atoms": "Si2–O9", "group": "OH", "length_ang": 1.626, "bond_order": 0.78, "charge": -0.93, "hydrogen_bonds_accepted": 0, "angle_from_the_leaving_atom": 65}], "other_changing_bonds": [{"atoms": "Sn5–H22", "length_ang": 1.975, "bond_order": 0.59}, {"atoms": "O6–H22", "length_ang": 1.276, "bond_order": 0.35}]}, {"point": "the products' complex", "molecules": "SiH₄O₄ + SnH₄ + 3 H₂O", "free_energy_at_25_C_kJ_per_mol": {"ωB97M-V": -79.8, "PBE0-D3(BJ)": -66.6, "r²SCAN-D4": -78.2, "LC-ωPBE-D3(BJ)": -73.5, "ωB97M-V in C-PCM": -74.5}, "energy_without_thermal_terms_by_ωB97M-V_kJ_per_mol": -124.1, "centre": "Si2", "centre's_charge": 1.94, "centre's_neighbours": [{"atoms": "Si2–Sn5", "group": "SnH₄, which leaves", "length_ang": 4.218, "bond_order": 0, "charge": 0.64}, {"atoms": "Si2–O1", "group": "OH", "length_ang": 1.629, "bond_order": 0.77, "charge": -0.94, "hydrogen_bonds_accepted": 0}, {"atoms": "Si2–O3", "group": "OH", "length_ang": 1.658, "bond_order": 0.7, "charge": -0.89, "hydrogen_bonds_accepted": 1}, {"atoms": "Si2–O4", "group": "OH", "length_ang": 1.637, "bond_order": 0.75, "charge": -0.91, "hydrogen_bonds_accepted": 0}, {"atoms": "Si2–O9", "group": "OH", "length_ang": 1.622, "bond_order": 0.78, "charge": -0.94, "hydrogen_bonds_accepted": 0}]}], "barrier": {"at_25_C_kJ_per_mol": {"ωB97M-V": 59.0, "PBE0-D3(BJ)": 59.9, "r²SCAN-D4": 54.3, "LC-ωPBE-D3(BJ)": 82.1, "ωB97M-V in C-PCM": 61.3}, "range_over_the_methods_kJ_per_mol": 27.8, "that_range_as_percent_of_ωB97M-V's_barrier": 47, "by_ωB97M-V_it_runs": "from the separate reactants to saddle 2", "its_parts_by_ωB97M-V_kJ_per_mol": {"energy_in_a_vacuum": 72.0, "the_continuum": -51.2, "zero_point_energy": -0.3, "thermal_enthalpy": 2.1, "minus_T_times_entropy": 36.4}, "the_same_rise_by_the_structures'_B3LYP-D4_kJ_per_mol": 67.7}, "rates": [{"celsius": 25, "barrier_by_ωB97M-V_kJ_per_mol": 59.0, "log10_of_the_rate_per_second_in_pure_water": {"ωB97M-V": 2.5, "PBE0-D3(BJ)": 2.3, "r²SCAN-D4": 3.3, "LC-ωPBE-D3(BJ)": -1.6, "ωB97M-V in C-PCM": 2.1}}, {"celsius": 80, "barrier_by_ωB97M-V_kJ_per_mol": 66.9, "log10_of_the_rate_per_second_in_pure_water": {"ωB97M-V": 3.0, "PBE0-D3(BJ)": 2.7, "r²SCAN-D4": 3.5, "LC-ωPBE-D3(BJ)": -0.8, "ωB97M-V in C-PCM": 2.5}}, {"celsius": 160, "barrier_by_ωB97M-V_kJ_per_mol": 81.5, "log10_of_the_rate_per_second_in_pure_water": {"ωB97M-V": 3.1, "PBE0-D3(BJ)": 3.0, "r²SCAN-D4": 3.7, "LC-ωPBE-D3(BJ)": 0.0, "ωB97M-V in C-PCM": 2.7}}], "another_path": {"mechanism": "associative: the centre takes a new group, and the bond breaks afterwards", "points": ["the reactants' complex", "saddle 1", "intermediate 1", {"point": "saddle 6", "what": "Between the two ends of its descents, Si2–Sn5 breaks and H23 moves from O9 to O8.", "unstable_mode_per_cm": "548i", "that_mode_mostly_changes": ["O8–H23", "O9–H23"], "free_energy_at_25_C_kJ_per_mol": {"ωB97M-V": 60.1, "PBE0-D3(BJ)": 53.8, "r²SCAN-D4": 44.6, "LC-ωPBE-D3(BJ)": 67.0, "ωB97M-V in C-PCM": 62.0}, "energy_without_thermal_terms_by_ωB97M-V_kJ_per_mol": 6.5, "centre": "Si2", "centre's_charge": 1.65, "centre's_neighbours": [{"atoms": "Si2–Sn5", "group": "SnH₃, which leaves", "length_ang": 2.839, "bond_order": 0.62, "charge": 0.11}, {"atoms": "Si2–O1", "group": "OH", "length_ang": 1.683, "bond_order": 0.69, "charge": -0.87, "hydrogen_bonds_accepted": 1, "angle_from_the_leaving_atom": 91}, {"atoms": "Si2–O3", "group": "OH", "length_ang": 1.67, "bond_order": 0.72, "charge": -0.9, "hydrogen_bonds_accepted": 0, "angle_from_the_leaving_atom": 91}, {"atoms": "Si2–O4", "group": "OH", "length_ang": 1.68, "bond_order": 0.69, "charge": -0.87, "hydrogen_bonds_accepted": 1, "angle_from_the_leaving_atom": 91}, {"atoms": "Si2–O9", "group": "OH₂", "length_ang": 1.79, "bond_order": 0.48, "charge": -0.77, "hydrogen_bonds_accepted": 0, "angle_from_the_leaving_atom": 178}], "other_changing_bonds": [{"atoms": "O8–H23", "length_ang": 1.211, "bond_order": 0.42}, {"atoms": "O9–H23", "length_ang": 1.205, "bond_order": 0.42}]}, "intermediate 4", "saddle 5", "the products' complex"], "barrier_at_25_C_kJ_per_mol": {"ωB97M-V": 60.1, "PBE0-D3(BJ)": 59.8, "r²SCAN-D4": 54.3, "LC-ωPBE-D3(BJ)": 67.0, "ωB97M-V in C-PCM": 62.0}}, "net_reaction": {"about": "That bond's reaction with the neutral reagent, between separate molecules in the continuum with no explicit water, each at 1 mol/L but for water, which is pure. Against eight measured equilibria, ωB97M-V's net reactions are 28 kJ/mol (109%) too favourable for the four in which HF replaces a borate's OH, and 6 (47%) off on average for the rest.", "smiles": "O + O[Si](O)(O)[SnH3] >> O[Si](O)(O)O + [SnH4]", "free_energy_at_25_C_kJ_per_mol": {"ωB97M-V": -107.8, "PBE0-D3(BJ)": -91.9, "r²SCAN-D4": -105.2, "LC-ωPBE-D3(BJ)": -100.3, "CCSD(T)": -104.4, "ωB97M-V in C-PCM": -111.6}, "energy_without_thermal_terms_by_ωB97M-V_kJ_per_mol": -91.6}, "other_saddles_or_held_points": {"about": "These are the structures' own B3LYP-D4 energies, with no thermal terms, above the reactants' complex. None is on the paths above.", "list": [{"between": ["the reactants' complex", "intermediate 4"], "is_a_saddle": true, "energy_kJ_per_mol": 77.8, "changing_bonds_ang": ["Si–Sn 2.99", "O–H 1.48", "O–H 1.41", "O–H 1.05", "O–H 1.07"]}, {"between": ["the reactants' complex", "an adduct"], "is_a_saddle": true, "energy_kJ_per_mol": 84.1, "changing_bonds_ang": ["Si–O 1.85", "O–H 1.28", "O–H 1.15"]}]}, "starts_in_the_search": 9353, "series": ["M(OH)₃–M′H₃, in which what changes is the elements M and M′", "Si(OH)₃–SnH₃ with each etchant"], "structures_ang": {"the separate cluster": ["O 0.741 -1.498 -1.306", "Si 0.299 0.005 -0.796", "O -0.812 0.553 -1.881", "O 1.630 0.961 -0.966", "Sn -0.602 -0.007 1.621", "H 0.103 -2.224 -1.229", "H -1.271 1.389 -1.703", "H 2.364 0.856 -0.341", "H -1.789 -1.231 1.830", "H 0.660 -0.303 2.747", "H -1.324 1.498 2.024"], "the reactants' complex": ["O -0.976 0.753 -0.641", "Si 0.360 1.025 0.300", "O 1.297 2.125 -0.460", "O -0.043 1.731 1.729", "Sn 1.546 -1.229 0.720", "O -0.334 0.053 -3.255", "O 2.048 1.376 -2.931", "O -2.732 -0.812 0.671", "O -1.450 -0.231 3.083", "H -1.663 0.147 -0.246", "H 1.635 1.886 -1.367", "H -0.549 1.149 2.345", "H 3.196 -1.039 1.172", "H 1.523 -2.251 -0.664", "H 0.789 -2.106 1.995", "H -0.248 -0.911 -3.299", "H -0.649 0.240 -2.340", "H 2.785 0.747 -2.908", "H -1.948 -0.085 3.902", "H -2.379 -0.707 1.585", "H -2.641 -1.757 0.473", "H -0.816 -0.938 3.289", "H 1.250 0.832 -3.151"], "saddle 1": ["O 1.296 0.302 -1.948", "Si 1.460 0.371 -0.289", "O 0.327 1.332 0.489", "O 2.753 1.469 -0.123", "Sn 2.386 -1.714 0.904", "O -0.295 -1.010 -0.493", "O -2.309 0.117 -2.011", "O -1.948 -1.052 1.720", "O -2.395 1.370 0.446", "H 1.927 0.872 -2.413", "H 0.711 2.141 0.861", "H 3.641 1.117 -0.279", "H 1.359 -2.253 2.175", "H 2.571 -3.048 -0.169", "H 3.937 -1.442 1.610", "H -0.823 -1.119 0.336", "H -0.948 -0.658 -1.149", "H -2.492 0.696 -1.236", "H -1.989 0.716 -2.702", "H -2.326 -0.197 1.414", "H -2.671 -1.693 1.641", "H -2.761 2.215 0.744", "H -1.411 1.467 0.471"], "intermediate 1": ["O 0.285 -2.145 -0.860", "Si 0.288 -0.480 -0.721", "O 0.789 0.189 0.744", "O -0.444 0.517 -1.844", "Sn 2.785 -0.220 -1.879", "O -1.627 -2.135 2.175", "O -1.405 -0.669 0.001", "O -2.737 1.501 0.550", "O -0.520 2.375 1.840", "H 1.102 -2.533 -1.205", "H 1.737 0.378 0.807", "H 0.149 0.923 -2.492", "H 3.500 -1.669 -2.542", "H 2.906 0.868 -3.239", "H 4.083 0.361 -0.866", "H -0.916 -1.926 2.803", "H -1.524 -3.083 1.993", "H -1.478 -1.242 0.824", "H -1.944 0.174 0.166", "H -2.004 1.981 1.015", "H -2.936 2.031 -0.237", "H 0.005 1.626 1.470", "H -0.095 3.175 1.496"], "saddle 2": ["O -1.457 -0.313 0.769", "Si -0.013 -0.402 -0.023", "O 0.849 0.945 -0.311", "O 0.676 -1.892 -0.179", "Sn 1.315 -0.633 2.802", "O 2.153 2.569 1.419", "O -1.425 1.841 -2.737", "O -2.517 -2.143 -2.241", "O -0.747 -0.379 -1.642", "H -1.399 -0.344 1.736", "H 1.327 1.462 0.386", "H 0.718 -2.252 -1.081", "H 0.589 -1.196 4.325", "H 2.111 0.796 3.539", "H 2.752 -1.673 2.902", "H 2.246 2.061 2.249", "H 3.064 2.731 1.126", "H -2.002 2.363 -2.155", "H -0.653 2.408 -2.896", "H -2.120 -2.956 -2.595", "H -3.010 -2.429 -1.454", "H -1.010 0.518 -2.060", "H -1.448 -1.083 -1.879"], "intermediate 2": ["O -1.046 -0.855 0.876", "Si -0.180 -0.160 -0.304", "O 0.173 1.407 -0.166", "O 1.130 -1.094 -0.577", "Sn 1.106 -0.857 3.684", "O 2.177 2.154 1.380", "O -1.416 1.564 -3.353", "O -2.798 -2.052 -2.133", "O -1.232 -0.191 -1.616", "H -0.578 -0.992 1.741", "H 0.947 1.694 0.405", "H 1.823 -0.771 -1.173", "H 0.899 -0.419 5.411", "H 2.294 0.487 3.435", "H 2.426 -2.014 4.054", "H 2.230 1.527 2.138", "H 3.041 2.086 0.942", "H -1.421 2.455 -2.964", "H -0.651 1.551 -3.954", "H -2.325 -2.893 -2.254", "H -3.417 -2.210 -1.400", "H -1.288 0.577 -2.352", "H -1.893 -0.993 -1.821"], "saddle 3": ["O 0.946 1.253 1.095", "Si -0.082 0.552 -0.140", "O 0.883 1.061 -1.363", "O 0.050 -0.962 0.454", "Sn -0.768 -3.839 -1.763", "O 1.695 3.693 0.941", "O 0.637 0.662 3.559", "O -1.402 -0.339 -1.674", "O -1.408 1.445 0.232", "H 0.809 1.003 2.081", "H 0.626 0.862 -2.274", "H -0.263 -1.732 -0.064", "H -1.019 -4.483 -3.412", "H 0.726 -4.789 -1.511", "H -1.811 -5.083 -1.012", "H 2.420 3.802 0.303", "H 1.031 -0.200 3.771", "H -0.301 0.573 3.794", "H 1.239 2.234 1.021", "H -1.520 0.086 -2.541", "H -1.254 -1.306 -1.852", "H 0.985 4.269 0.613", "H -2.218 1.238 -0.257"], "intermediate 3": ["O -0.196 -0.972 0.860", "Si 0.134 0.084 -0.599", "O -1.408 -0.228 -1.098", "O 0.491 1.445 0.254", "Sn 1.424 0.211 4.036", "O -2.141 -0.379 2.430", "O 0.388 -0.002 -4.471", "O 0.394 1.159 -2.165", "O 1.357 -0.947 -1.015", "H 0.536 -1.037 1.543", "H -1.742 0.293 -1.842", "H 0.589 1.373 1.231", "H 0.869 1.456 2.838", "H 1.517 -1.028 2.694", "H -0.310 -0.242 4.349", "H -1.567 -0.290 3.227", "H -0.451 0.126 -4.943", "H 0.475 -0.965 -4.372", "H -1.036 -0.766 1.406", "H 1.113 1.812 -2.136", "H 0.397 0.715 -3.083", "H -2.738 -1.118 2.629", "H 1.905 -0.701 -1.773"], "saddle 4": ["O 0.193 -1.091 0.995", "Si 0.598 -0.219 -0.483", "O -0.733 -0.704 -1.275", "O 0.668 1.317 0.072", "Sn 0.924 0.828 4.101", "O -2.064 -0.821 2.059", "O -1.049 0.206 -3.845", "O 1.211 0.834 -2.446", "O 2.016 -1.007 -0.707", "H 0.769 -0.907 1.810", "H -0.927 -0.403 -2.192", "H 0.593 1.455 1.048", "H 0.509 1.786 2.613", "H 1.459 -0.568 3.037", "H -0.770 0.164 4.136", "H -1.717 -0.438 2.902", "H -1.750 0.845 -4.052", "H -1.052 -0.432 -4.577", "H -0.788 -1.037 1.359", "H 0.508 0.769 -3.132", "H 1.335 1.783 -2.283", "H -2.489 -1.657 2.311", "H 2.554 -0.702 -1.452"], "intermediate 4": ["O -0.804 1.594 -1.709", "Si -1.765 0.715 -0.721", "O -1.286 0.930 0.842", "O -3.324 1.160 -0.916", "Sn 2.418 2.355 0.445", "O 0.788 -1.792 -1.514", "O -0.505 -1.228 2.290", "O 1.603 -1.472 0.941", "O -1.788 -0.872 -1.094", "H 0.157 1.637 -1.481", "H -0.482 1.491 1.003", "H -3.591 2.046 -0.627", "H 2.770 0.689 1.107", "H 1.689 1.595 -1.038", "H 0.796 2.335 1.267", "H 0.936 -2.679 -1.882", "H 0.726 -1.410 1.518", "H -0.928 -0.467 1.819", "H -1.109 -1.980 2.175", "H 2.057 -0.568 0.990", "H 1.324 -1.609 -0.025", "H 1.235 -1.179 -2.123", "H -0.916 -1.294 -1.267"], "saddle 5": ["O 0.324 -1.595 0.740", "Si -1.241 -1.277 1.125", "O -2.035 -2.205 0.039", "O -1.633 -1.787 2.630", "Sn 2.388 1.522 0.928", "O 1.051 1.085 -1.998", "O -1.507 1.673 -1.305", "O 1.107 -1.570 -1.925", "O -1.593 0.309 1.056", "H 1.015 -1.044 1.164", "H -3.003 -2.235 0.071", "H -1.493 -1.192 3.382", "H 2.139 0.066 1.913", "H 4.102 1.728 1.241", "H 1.756 2.691 2.074", "H 1.060 0.081 -2.049", "H -2.192 1.373 -1.926", "H -1.670 2.623 -1.188", "H 0.103 1.331 -1.822", "H 0.807 -1.692 -0.995", "H 0.434 -2.009 -2.469", "H 1.624 1.326 -0.883", "H -1.542 0.798 0.198"], "the products' complex": ["O -0.751 1.296 0.455", "Si -0.126 0.293 1.576", "O 0.312 -1.132 0.850", "O -1.237 0.087 2.760", "Sn -3.341 -0.806 -0.923", "O 3.351 1.216 0.778", "O 0.238 1.090 -2.037", "O 2.274 -0.530 -1.072", "O 1.190 0.845 2.347", "H -0.409 1.245 -0.479", "H -0.364 -1.573 0.309", "H -2.152 -0.083 2.489", "H -1.871 -1.678 -1.069", "H -3.608 -0.437 0.728", "H -4.623 -1.781 -1.507", "H -3.243 0.633 -1.840", "H 2.744 -1.241 -1.534", "H -0.384 0.575 -2.575", "H 0.997 0.484 -1.873", "H 1.679 -0.969 -0.425", "H 3.135 0.583 0.054", "H 4.171 0.882 1.172", "H 2.018 1.001 1.816"], "saddle 6": ["O -1.063 0.241 1.044", "Si 0.264 0.993 0.332", "O 0.355 2.660 0.337", "O 1.416 0.029 -0.421", "Sn 1.704 0.855 2.775", "O -2.564 -1.759 -0.139", "O 1.044 -1.953 -2.321", "O -1.389 -0.902 -2.356", "O -0.589 1.084 -1.240", "H -0.967 0.040 1.987", "H 0.755 3.058 1.123", "H 2.135 -0.276 0.151", "H 3.177 -0.096 2.797", "H 0.886 0.175 4.168", "H 2.296 2.350 3.470", "H -3.509 -1.556 -0.065", "H -2.102 -1.039 0.356", "H 1.281 -1.243 -1.679", "H 1.579 -1.775 -3.110", "H -1.910 -1.353 -1.628", "H -0.544 -1.428 -2.465", "H -1.253 1.787 -1.303", "H -1.002 0.108 -1.813"]}, "run_times": ["search by a learned potential (OrbMol-v2) plus a model of solvation, 3 runs (11 to 23 atoms): 86 to 1,043 s each on 16 vCPUs (AMD EPYC, Intel Xeon).", "convergence of saddles, with the descents to their ends, by B3LYP-D4 in C-PCM water, in PySCF, 10 runs (23 atoms): 366 to 1,741 s each on 8 vCPUs (AMD EPYC, Intel Xeon).", "relaxation of the lowest candidates by B3LYP-D4 in C-PCM water, in PySCF, 8 runs (23 atoms): 36 to 725 s each on 8 vCPUs (AMD EPYC, Intel Xeon).", "vibrations by B3LYP-D4 in C-PCM water, in PySCF, 12 runs (23 atoms): 418 to 673 s each on 16 vCPUs (AMD EPYC, Intel Xeon).", "def2-TZVPD single points in PySCF, in four functionals in SMD water, and in ωB97M-V also in C-PCM and a vacuum, 19 runs (3 to 23 atoms): 18 to 854 s each on 4 vCPUs (AMD EPYC, Intel Xeon).", "relaxation of the lowest candidates by B3LYP-D4 in C-PCM water, in PySCF, 5 runs (3 to 12 atoms): 13 to 178 s each on 4 vCPUs (AMD EPYC).", "vibrations by B3LYP-D4 in C-PCM water, in PySCF, 5 runs (3 to 12 atoms): 7 to 235 s each on 4 vCPUs (AMD EPYC, Intel Xeon).", "search by a learned potential (OrbMol-v2) plus a model of solvation, 3 runs (3 to 9 atoms): 10 to 208 s each on 4 vCPUs (AMD EPYC)."]}